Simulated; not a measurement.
{"formula": "BaMg2Sb2", "space_group": "Pnma", "property": "orbital make-up of the electronic states", "method": {"name": "r²SCAN+rVV10, with Löwdin's projections of the states", "program": "our DFT code", "known_error": "In our tests on 61 crystals, our DFT code and VASP agreed within 0.05 eV on a centre and 1 point on a share nine times in ten, but another choice of orbitals often changes a share by 10 to 60% of itself, and typically moves a centre by 0.1 eV, or by 0.3 for an early metal's d and 0.7 for a metal's p."}, "notes": ["Our DFT code projects the states on free atoms' orbitals, made orthogonal by Löwdin's method, and our own script averages over energy, so counts and shares are approximate.", "A shell's centre is the mean energy of the middle 80% of its filled states, over all its element's atoms, and its marks are the means around their 10% and 90% points. Its count includes its share of the bonds, so a formally empty shell has one too.", "Energies are from the valence-band top, and states are counted down to −17 eV. A shell may have gaps between its marks, so its centre is a mean and needn't be a level. Weight in a distant band can pull a mark far out, and the centre too.", "The shares of the highest filled and the lowest empty state are means over any states that are degenerate with them. Those within 0.3 eV can differ, since a flatter band nearby can outweigh that state.", "The rest of the states lies in shells that aren't named, such as most elements' outer s, or in no orbital, as between the atoms. Most metals' empty p shells aren't projected on, so their neighbours' counts and shares take in part of that weight.", "The empty d shell of Ba is projected on for the shares, and not for the counts.", "The d shell of Ba is wide enough to take in part of the neighbours' states, so its weight in the filled states can be too high.", "These states are calculated without spin–orbit coupling, which would split Ba 5p and Sb 5p.", "The remaining notes are on the crystal's structure and ground state.", "Without spin–orbit coupling, a narrow gap in r²SCAN+rVV10 of a compound of Sb, Te, Hg or Tl can be too wide as well as too narrow.", "With spin–orbit coupling a gap in r²SCAN+rVV10 is usually too narrow, so it needn't be nearer the real one than the gap without."], "values": {"filled_shells": {"Ba 5p": {"electrons_per_atom": 6.0, "centre_eV": -13.77, "lower_mark_eV": -13.8, "upper_mark_eV": -13.7}, "Sb 5s": {"electrons_per_atom": 1.8, "centre_eV": -8.75, "lower_mark_eV": -9.2, "upper_mark_eV": -7.1}, "Sb 5p": {"electrons_per_atom": 5.0, "centre_eV": -1.8, "lower_mark_eV": -3.6, "upper_mark_eV": -0.6}}, "shares_within_0.3_eV_of_the_valence_band_top_percent": {"Sb 5p": 91, "Ba 5d": 5, "the rest": 3}, "shares_within_0.3_eV_of_the_conduction_band_bottom_percent": {"Ba 5d": 70, "Sb 5p": 5, "Sb 5s": 1, "the rest": 25}, "shares_of_the_highest_filled_state_percent": {"Sb 5p": 96, "Ba 5d": 2, "the rest": 3}, "shares_of_the_lowest_empty_state_percent": {"Ba 5d": 68, "Sb 5p": 3, "Sb 5s": 1, "the rest": 28}}, "structure": {"cell": {"a": 11.249, "b": 4.649, "c": 11.995}, "sites": [["Ba", "4c", 0.248, 0.25, 0.1843], ["Mg", "4c", 0.4125, 0.25, 0.4516], ["Mg", "4c", 0.4524, 0.25, 0.8992], ["Sb", "4c", 0.0162, 0.25, 0.8295], ["Sb", "4c", 0.1654, 0.25, 0.4716]], "relaxed_in": "r²SCAN+rVV10", "starting_structure": "a guess, made by putting other elements into another crystal's structure, and relaxing or resizing it with learned potentials"}, "ground_state": {"method": "r²SCAN+rVV10", "program": "our DFT code", "energy_above_hull_meV_per_atom": 40, "magnetic_order": "none"}, "notes_on_the_results": {"notes": ["The highest energy at which Ba 5p holds most of the states is −13.64 eV, and the next band begins 3.90 eV above that.", "The remaining notes are on the crystal's structure and ground state.", "The crystal lies 40 meV per atom above another structure of this formula, a measured one (COD 7221202) in space group P-3m1."]}, "run_times": {"this_property": ["Our DFT code, r²SCAN+rVV10 single point with density of states, 2 runs (20 atoms, 54 k-points, 300-point k-mesh for the density of states): 84 to 96 s each on 16 vCPUs (Intel Xeon).", "Of these, the runs added for the analysis of the shells (methods run: r²SCAN+rVV10) used 26 vCPU-minutes.", "Of these, the runs added for the analysis of the band edges (methods run: r²SCAN+rVV10) used 22 vCPU-minutes.", "A calculation may also rest on runs that weren't added for it."]}}